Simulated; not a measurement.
{"formula": "SrLaMgTaO6", "space_group": "Pc", "property": "point defect", "of": {"defect": "F on O's site", "site": ["O", "2a", 0.0004, 0.4804, 0.7882]}, "method": {"name": "DD-RSH-CAM supercell at one k-point, with the atoms held where r²SCAN left them after a search in PBEsol, and corrected for its size", "program": "VASP 6.6.1, with our DFT code for the band gap and the permittivities, and pydefect 0.10.1 for the correction", "known_error": "Seventeen donors' levels were 0.19 eV from measured ones on average, but the six deeper than 0.1 eV were 0.4 off and the worst 1.7."}, "notes": ["Only the nearest neighbours are listed, so longer bonds may be left out.", "The remaining notes are on the crystal's structure and ground state.", "In a wide-gap oxide of Ti, V, Nb, Ta, Mo or W, the gap in r²SCAN is typically 0 to 15% below the measured edge of absorption, by our tests."], "caution": "Some of these results are doubtful; see the notes after them.", "structure": {"cell": {"a": 5.629, "b": 5.666, "c": 9.751, "beta": 125.24}, "sites": [["Sr", "2a", 0, 0.2248, 0], ["La", "2a", 0.4856, 0.2854, 0.4982], ["Mg", "2a", 0.2448, 0.248, 0.7501], ["Ta", "2a", 0.7448, 0.247, 0.2497], ["O", "2a", 0.0004, 0.4804, 0.7882], ["O", "2a", 0.068, 0.0427, 0.2914], ["O", "2a", 0.4407, 0.4652, 0.2169], ["O", "2a", 0.5013, 0.0345, 0.7092], ["O", "2a", 0.5651, 0.2691, 0.0067], ["O", "2a", 0.9074, 0.2355, 0.4943]], "relaxed_in": "r²SCAN", "starting_structure": "a calculated one from the Materials Project"}, "values": {"host_band_gap_eV": 7.18, "stable_charges": [1, 0], "further_charges_may_be_stable": true, "transition_levels": [{"charges": "+1/0", "above_valence_band_eV": 6.08, "below_conduction_band_eV": 1.11}]}, "ground_state": {"method": "r²SCAN", "program": "our DFT code", "energy_above_hull_meV_per_atom": 0, "magnetic_order": "none"}, "notes_on_the_results": {"notes": ["Charges from +1 to −1 were calculated, in a supercell of 80 atoms whose images lie 11.3 Å apart. There, at one mean-value k-point, away from Γ, VASP relaxed twelve defect structures with PBEsol, and then, with r²SCAN, the best at each charge that the defect held. A relaxation stops, often at its first step in the second functional, once it is predicted to gain under 4 meV more in the first or 8 meV in the second, and that gain is counted. One that runs out of steps may have up to 50 meV left. The size correction (after Kumagai and Oba) uses a static permittivity of 23 to 25 by axis. Of three sites it is on the one that is lowest at a charge of +1, by 0.03 and 0.06 eV in PBEsol. Its other charges were started only there, and on another site its levels may differ. Of the six sites that O has, only three were calculated.", "VASP then ran DD-RSH-CAM on two of the defect's structures and on the perfect cell, with the atoms held. Those are the states that were stable in r²SCAN or might become so, and the hybrid hasn't tested any other charge. The valence-band top is the perfect cell's highest level, moved by r²SCAN's step from its k-point to the true top, and the gap of 7.2 eV is DD-RSH-CAM's by our DFT code. These values leave out spin–orbit coupling, which narrows the ground state's gap by 0.04 eV. DD-RSH-CAM's share of exact exchange falls from 100% at short range to 24% at long range, which is the inverse of the crystal's electronic permittivity, and is half way between at 0.3 Å. Where a band edge is made of d levels whose shell isn't full, DD-RSH-CAM's gap can be far too wide: by 1 to 3 eV in the monoxides from MnO to NiO (Liu et al., 2020, J. Phys.: Condens. Matter 32, 015502). In our tests it is 0.7 eV too wide in TiO₂, whose shell is empty, and in LiCoO₂, whose cobalt has no moment, it is 6.5 eV where HSE06 gives 4.2.", "As the Fermi level rises through the gap, the defect's charge goes from +1 to 0. (+1/0) lies 6.08 eV above the valence-band top and 1.11 eV below the conduction-band bottom. No negative state was found to be stable in the gap (but no starting structure put a second electron into the first one's distortion).", "Counting from the valence-band top, the study from r²SCAN's energies, in HSE06's gap of 5.8 eV, has (+1/0) at 4.90 eV. That puts (+1/0) 0.90 eV below HSE06's conduction-band bottom. That study's energy at a charge of 0 isn't plain r²SCAN's, whose self-interaction tends to spread a carrier. The trapped electron's energy is taken from its orbital, as calculated in the same structure without that carrier.", "At a charge of +1, it has 1 Mg at 2.10 Å, 1 Ta at 2.23 Å, 1 Sr at 2.53 Å and 2 La at 2.78 to 2.89 Å, where O had 1 Ta at 1.99 Å, 1 Mg at 2.09 Å, 1 Sr at 2.52 Å and 2 La at 2.64 to 2.86 Å. At a charge of 0, with one unpaired electron and 76% of the atoms' spin on one Ta, it has 1 Mg at 2.08 Å, 1 Ta at 2.27 Å, 1 Sr at 2.53 Å and 2 La at 2.75 to 2.83 Å, where O had 1 Ta at 1.99 Å, 1 Mg at 2.09 Å, 1 Sr at 2.52 Å and 2 La at 2.64 to 2.86 Å.", "With self-interaction taken out, the study in r²SCAN traps an electron 0.90 eV from the conduction-band bottom, at a charge of 0. Methods can differ by half an eV or more on such a carrier, even on one structure.", "Much of the conduction-band bottom lies on La, whose 4f levels r²SCAN misplaces, so the defect's levels are less sure than usual. At a charge of −1 the extra electrons spread widely from each of the search's usual starting structures that settled in PBEsol, whose conduction band lies too low. A DX centre isn't ruled out."]}, "run_times": {"this_property": ["Our DFT code, r²SCAN DFPT permittivity and Born charges with their ground state (20 atoms, 36 k-points, further k-points of its own for the field's response): 15 s on 16 vCPUs (AMD EPYC).", "Our DFT code, RPA@r²SCAN dielectric matrix at one q-point with its ground state (20 atoms, 2 k-points, 1,059 empty bands, 150 eV screening cutoff): 20 s on 16 vCPUs (AMD EPYC).", "Our DFT code, DD-RSH-CAM single point (20 atoms, 24 k-points): 66 s on 16 vCPUs (AMD EPYC).", "Our DFT code, DD-RSH-CAM's screened stand-in single point with band energies (20 atoms, 24 k-points, bands at 2 k-points): 1.8 min on 16 vCPUs (AMD EPYC).", "Our DFT code, r²SCAN single point (20 atoms, 36 k-points): 13 s on 4 vCPUs (Intel Xeon).", "Our DFT code, HSE06 single point with band energies (20 atoms, 24 k-points, bands at 2 k-points): 91 s on 16 vCPUs (AMD EPYC).", "Our DFT code, r²SCAN single point with band energies (20 atoms, 80 k-points, bands at 4 k-points): 25 s on 4 vCPUs (Intel Xeon).", "Our DFT code, r²SCAN DFPT Γ-point phonons, permittivity and Born charges with their ground state (20 atoms, 36 k-points, further k-points of its own for the field's response): 65 s on 16 vCPUs (AMD EPYC).", "pydefect, finite-size charge corrections, 15 runs: 2 to 3 s each on 4 vCPUs, summing to 31 s.", "Its runs, timed or not, include those on the perfect crystal, and the semilocal search for the defect's structures."]}}